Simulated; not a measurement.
{"formula": "YNiRhGe2", "space_group": "I-4m2", "property": "magnetic ground state among collinear orders", "method": {"name": "r²SCAN", "program": "dft", "known_error": "On metals of V to Ni other than oxides and halides in our tests, it told rightly whether a magnet has a net moment or is an antiferromagnet in 82 of 96, made strong magnets' net moments 14% too large on average, and gave moments to 13 of 22 that have no magnetic order. Its competing phases and elements may have used any of our builds. Put on one zero, their energies agreed within 0.13 meV per atom in nine of ten, but about one magnetic run in fifty ended in another state."}, "notes": ["The moments are spins alone, and a site's is that within a sphere whose radius is about 0.4 of its atom's shortest bond.", "Plain r²SCAN's moments in the antiferromagnetic metals that we tested were about right where the measured ones are large, but 1 to 2 μB too high where those are about 2 μB or less. Plain r²SCAN also gives moments, small or large, to many metals that have no magnetic order."], "caution": "Some of these results are doubtful; see the notes after them.", "values": {"magnetic_order": "antiferromagnetic", "kind_of_order_is_decided_in_this_method": false, "net_moment_μB_per_formula_unit": 0.0, "site_moments_μB": {"Ni": [0.44, -0.44], "Rh": [0.22, -0.22]}, "list_of_orders": [{"order": "the ground state's order (spins opposed in none of the Ni–Ni pairs at 4.06 Å and all of the Ni–Rh pairs at 5.09 Å)", "energy_meV_per_magnetic_atom": -1.2}, {"order": "spins opposed in none of the Ni–Ni pairs at 4.06 Å and half of the Ni–Rh pairs at 5.09 Å", "energy_meV_per_magnetic_atom": 0.0}, {"order": "parallel spins", "energy_meV_per_magnetic_atom": 0}]}, "structure": {"cell": {"a": 4.05, "c": 10.209}, "sites": [["Y", "2a", 0, 0, 0], ["Ni", "2c", 0, 0.5, 0.25], ["Rh", "2d", 0, 0.5, 0.75], ["Ge", "4e", 0, 0, 0.3775]], "relaxed_in": "r²SCAN", "starting_structure": "a calculated one from the Open Quantum Materials Database"}, "ground_state": {"method": "r²SCAN", "program": "dft", "energy_above_hull_meV_per_atom": 42}, "notes_on_the_results": {"notes": ["By their coarse meshes of k-points, the list's energies can be several meV off.", "The magnetic order is undecided, since the lowest states are too close to rank with confidence. One of them has a net moment of 0.8 μB per formula unit, and the values are for another. Spins are parallel out to 4.05 Å, and opposed in all of the Ni–Rh pairs at 5.10 Å and in none of the Ni–Ni pairs at 5.73 Å. The spins form alternating (001) layers, 5.1 Å apart. DFT often gives a metal weak moments that the real one lacks, so this one's may not be real.", "This is the lowest state found from 11 collinear starts. The list's distances and energies, per Ni or Rh atom, are from rougher runs with fewer k-points, on the structure relaxed from parallel spins. With the two compared states relaxed and with the full k-points, this state lies 0.9 meV per Ni or Rh atom below parallel spins. The list leaves out further states, from +4.4 up."]}}